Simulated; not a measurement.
{"material": "amorphous Sn₈₀Ga₂₀ oxide", "nominal_atomic_percent": {"Ga": 6.9, "O": 65.52, "Sn": 27.59}, "how_its_cells_were_made": "The learned potential PET-MAD-S 1.6 cooled 6 melts of about 100 atoms (starting temperature 3200 to 3500 K) at 71 to 76 K/ps, with its pressure corrected to DFT's, to 45% of their starting temperature, and then to 300 K in a few ps. VASP, in r²SCAN+rVV10 without spin, then relaxed each glass's atoms and volume at 0 K. Springs kept the hot anions from pairing. So fast a quench leaves more disorder than a real glass has, and the composition may really crystallise or unmix.", "cell": "Number 5 of 6. One cell's values scatter about the glass's.", "atoms_in_the_cell": {"Ga": 6, "O": 65, "Sn": 28}, "structure": {"method": "A learned potential's quench, last relaxed in r²SCAN+rVV10 by our DFT code.", "cubic_cell_side_angstrom": 10.725, "positions_angstrom": {"Ga": [[4.14, 5.67, 3.85], [9.9, 4.9, 10.7], [8.28, 9.3, 0.15], [1.43, 3.2, 7.35], [0.28, 5.82, 7.73], [9.16, 9.37, 7.93]], "O": [[4.46, 6.15, 7.27], [8.28, 4.2, 4.87], [9.7, 5.82, 1.5], [10.67, 3.62, 2.98], [10.13, 9.07, 6.37], [7.09, 2.99, 2.25], [9.77, 0.42, 7.88], [0.94, 4.08, 0.35], [4.13, 4.93, 0.24], [9.43, 2.79, 0.41], [0.42, 7.85, 3.44], [1.49, 0.28, 6.96], [1.97, 4.79, 8.33], [2.13, 1.86, 2.42], [5.16, 3.46, 8.75], [0.96, 10.53, 4.33], [3.41, 9.51, 5.76], [7.09, 8.04, 1.03], [0.64, 2.21, 8.73], [5.09, 10.22, 10.52], [8.66, 0.44, 10.27], [3.5, 4.44, 5.23], [2.49, 4.83, 2.96], [0.1, 9.19, 9.04], [1.88, 9.76, 2.2], [0.14, 5.54, 4.57], [9.91, 0.92, 2.18], [6.83, 1.34, 4.48], [7.43, 10.41, 1.62], [3.24, 0.52, 8.8], [9.31, 1.86, 5.66], [10.62, 4.16, 6.93], [5.98, 3.08, 6.17], [2.51, 7.21, 9.46], [3.98, 2.03, 0.33], [6.99, 5.58, 7.73], [4.39, 8.01, 1.18], [4.66, 3.04, 3.12], [1.63, 6.66, 1.05], [1.12, 0.98, 0.17], [10.0, 8.88, 0.91], [6.68, 7.72, 6.16], [9.04, 4.18, 9.2], [2.29, 9.57, 10.42], [5.39, 5.41, 2.42], [3.19, 2.63, 7.19], [9.42, 6.51, 6.81], [7.7, 2.32, 8.11], [6.77, 4.85, 0.18], [5.95, 5.27, 4.83], [9.16, 10.03, 4.13], [10.7, 6.29, 9.54], [1.23, 2.67, 5.32], [3.5, 7.27, 4.45], [4.47, 8.66, 7.9], [5.41, 7.09, 9.72], [4.25, 10.67, 2.44], [8.53, 7.32, 4.45], [7.72, 10.16, 6.53], [3.49, 1.18, 4.8], [5.45, 0.75, 7.51], [1.36, 7.09, 6.65], [6.54, 2.24, 10.59], [7.88, 8.59, 9.02], [5.93, 8.99, 3.76]], "Sn": [[10.58, 9.73, 2.72], [4.5, 4.18, 6.94], [5.05, 1.35, 9.44], [3.97, 8.57, 9.89], [10.47, 7.39, 5.28], [7.67, 5.93, 5.71], [10.2, 3.63, 4.98], [8.09, 1.51, 1.27], [10.47, 0.27, 5.82], [0.63, 5.72, 2.61], [3.51, 0.64, 6.76], [3.31, 7.55, 6.4], [6.45, 3.31, 4.17], [0.77, 7.97, 10.49], [7.17, 1.37, 6.41], [5.72, 9.43, 1.84], [2.34, 5.31, 10.26], [5.79, 6.49, 0.84], [2.87, 0.45, 1.04], [1.19, 0.21, 8.97], [9.4, 2.03, 9.12], [2.76, 3.0, 3.99], [7.04, 4.07, 9.08], [7.55, 9.09, 4.81], [5.28, 3.52, 1.21], [0.42, 2.4, 1.48], [2.92, 10.12, 3.93], [6.24, 7.5, 8.03]]}}, "density": {"method": "The volume that VASP's r²SCAN+rVV10 gave after the learned potential's quench.", "known_error": "It was 4% from the measured density (root mean square) in 45 oxide glasses and dense films.", "g_per_cm3": 6.44}, "thermal_conductivity": {"method": "Calculated by the harmonic theory of Allen and Feldman, in r²SCAN+rVV10 without spin, by our plane-wave PAW DFT code. That relaxed the cell's atoms again at its volume, to 0.003 eV/Å, and found its force constants by perturbation theory, at 500 eV and Γ. They were interpolated to 4×4×4 wavevectors, with the long-ranged forces of the Born charges. A mode's diffusivity sums its couplings to the others by the heat flux, and we gave that sum's delta function a Gaussian's standard deviation of 1.1 meV, which is four spacings of the lower half of the modes. The modes have Bose–Einstein statistics, and the structure is frozen at every temperature. Anharmonicity, the long free paths of sound waves, any electrons' heat and a film's interfaces are left out.", "known_error": "It usually reads low, and it failed its check on films. For about 55 bulk oxide glasses at room temperature, it gave a median 0.8 of the measured value, and 0.65 to 1.1 for eight in ten. About a quarter of those were measured as diffusivities, which we multiplied by our own heat capacities. For 19 oxide and nitride films the median was 0.8 too, but that range was 0.5 to 1.6, and it predicted the changes between one laboratory's films no better than assuming none. In–Zn and In–Ga–Zn oxides read 0.45 to 0.75, and no oxide of Hf or Zr could be checked. Other temperatures are nearly unchecked, and the cold values can be much lower still, as Si₃N₄'s was at 100 K.", "at_300_k_w_per_m_k": 0.843, "along_x_y_and_z_at_300_k_w_per_m_k": [0.767, 0.833, 0.931], "by_temperature_w_per_m_k": {"100 K": 0.436, "150 K": 0.593, "200 K": 0.706, "250 K": 0.786, "300 K": 0.843, "400 K": 0.914, "500 K": 0.954, "600 K": 0.977}}, "dielectric_response": {"method": "Perturbation theory in r²SCAN+rVV10 by our DFT code, on a shifted 2×2×2 mesh, with the ions' part from the harmonic modes at Γ. One soft mode can dominate that part in a cell.", "known_error": "These weren't themselves checked against measurements. In 356 oxide cells both constants were a median 2% above those of a method in VASP, whose static constant erred by about 25% against measured oxides. That one was 1.6 to 1.8 times too high for five of nine films with much La or Zr, and only 0.4 to 0.6 of the four highest measured constants, those of Nb₂O₅, SrTa₂O₆, LaLuO₃ and a bismuth borate.", "electronic_dielectric_constant": 4.23, "static_dielectric_constant": 14.4, "mean_born_charges_e": {"Ga": 3.16, "O": -2.07, "Sn": 4.14}}, "run_times": ["r²SCAN+rVV10 relaxation, perturbation theory with a field and Allen–Feldman sums in our DFT code (99 atoms): 619 s on 16 vCPUs (AMD EPYC)."]}